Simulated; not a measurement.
{"formula": "C12H9N2O5PV", "space_group": "P2_1/m", "property": "band gap", "method": {"name": "HSE06, without phonons or spin–orbit coupling", "program": "dft", "known_error": "In our tests on seven magnetic oxides of Ti or V, HSE06's gap was 0.9 to 2.2 eV wider than the measured one."}, "notes": ["Excitations within a partly filled d shell can absorb light far below this gap.", "Coordinates of k are in the reciprocal axes of the conventional cell.", "The remaining notes are on the crystal's structure and ground state.", "r²SCAN+rVV10 can choose the wrong magnetic order, or give one to a crystal that really has none."], "values": {"band_gap_eV": 2.95, "gap_type": "direct", "valence_top_at": "zone-boundary point k = (0, 0, 0.5)", "conduction_bottom_at": "zone-boundary point k = (0, 0, 0.5)", "least_direct_gap_eV": 2.95, "sizes_of_the_largest_moments_within_atomic_spheres_μB": {"V": 0.71}}, "structure": {"cell": {"a": 9.649, "b": 6.318, "c": 9.896, "beta": 102.92}, "sites": [["N", "2e", 0.0767, 0.25, 0.3256], ["N", "2e", 0.2952, 0.25, 0.1995], ["H", "2e", 0.2419, 0.25, 0.8], ["H", "2e", 0.4402, 0.25, 0.6899], ["H", "2e", 0.4844, 0.25, 0.9531], ["H", "2e", 0.5087, 0.25, 0.2134], ["H", "2e", 0.6875, 0.25, 0.1153], ["H", "2e", 0.7448, 0.25, 0.3758], ["H", "2e", 0.7749, 0.25, 0.8964], ["H", "2e", 0.9745, 0.25, 0.7804], ["H", "2e", 0.9979, 0.25, 0.5021], ["V", "2e", 0.2939, 0.25, 0.4298], ["C", "2e", -0.0054, 0.25, 0.8928], ["C", "2e", 0.0472, 0.25, 0.1852], ["C", "2e", 0.1378, 0.25, 0.9718], ["C", "2e", 0.1636, 0.25, 0.1179], ["C", "2e", 0.2569, 0.25, 0.9121], ["C", "2e", 0.3913, 0.25, 0.9973], ["C", "2e", 0.4059, 0.25, 0.1414], ["C", "2e", 0.7962, 0.25, 0.175], ["C", "2e", 0.8272, 0.25, 0.3177], ["C", "2e", 0.8837, 0.25, 0.9569], ["C", "2e", 0.9071, 0.25, 0.1044], ["C", "2e", 0.9694, 0.25, 0.3898], ["P", "2e", 0.6193, 0.25, 0.5954], ["O", "2e", 0.2688, 0.25, 0.5862], ["O", "2e", 0.5018, 0.25, 0.4626], ["O", "2e", 0.5444, 0.25, 0.7239], ["O", "4f", 0.2847, 0.557, 0.3927]], "relaxed_in": "r²SCAN+rVV10", "starting_structure": "a measured one from the Crystallography Open Database"}, "ground_state": {"method": "r²SCAN+rVV10", "program": "dft", "energy_above_hull_meV_per_atom": 166, "band_gap_eV": 1.2, "magnetic_order": "antiferromagnetic"}, "notes_on_the_results": {"notes": ["The valence bands are as high at the zone-boundary point k = (0.5, 0, 0), to within 0.01 eV."]}, "run_times": {"this_property": ["HSE06 single point with band energies (60 atoms, 18 k-points, bands at 6 k-points, spin-polarised): 90 s on 32 vCPUs (AMD EPYC)."]}}